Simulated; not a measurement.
{"formula": "Pd2Pt8Cu", "space_group": "C2/m", "property": "optical response and colour of a metal", "method": {"name": "r²SCAN", "program": "dft", "known_error": "In our tests on 21 metals, its reflectance near 633 nm missed the measured one by 4 percentage points in the median, but by 19 to 28 in copper, TiN and AuAl₂, and in an earlier test by 38 in VN."}, "notes": ["The spectrum is that of independent particles, without local fields or spin–orbit coupling. The free electrons' damping isn't calculated, but taken as 0.1 eV. The transitions between bands are smeared by 0.1 eV, and their lifetimes, which would smooth peaks and dips, are left out.", "A reflectance is a flat surface's at normal incidence, and the colour is that of its mirror reflection in daylight. They and ε are means over polarisations. The film is free-standing and has that mean ε, and the sunlight is AM1.5G. The sphere is far smaller than the wavelength, and a value for a range is a mean over photon energy.", "The lowest plasmon is taken as the first energy at which ε₁ rises through zero with an ε₂ under 2, or under 5 if that zero is sharp."], "structure": {"cell": {"a": 13.347, "b": 5.495, "c": 4.706, "beta": 90.11}, "sites": [["Pd", "4i", 0.1622, 0, 0.8292], ["Pt", "4g", 0, 0.2529, 0], ["Pt", "4i", 0.3397, 0, 0.1763], ["Pt", "8j", 0.1632, 0.2523, 0.3319], ["Cu", "2c", 0, 0, 0.5]], "relaxed_in": "r²SCAN", "starting_structure": "a calculated one from the Alexandria database"}, "values": {"unscreened_plasma_energy_of_free_electrons_eV": 4.76, "least_unscreened_plasma_energy_over_polarisations_eV": 3.57, "polarisation_of_plasmon_and_onset": "in the direction in which the crystal conducts best", "lowest_plasmon_eV": null, "interband_onset_eV": null, "reflectance_percent": {"450 nm": 70, "550 nm": 74, "633 nm": 76, "650 nm": 77}, "permittivity_at_633_nm": {"ε1": -22, "ε2": 22}, "interband_ε2": {"0.5 eV": 203, "0.75 eV": 102, "1 eV": 62, "1.25 eV": 43, "1.5 eV": 32, "2 eV": 21, "3 eV": 11, "5 eV": 4.7}, "plasmonic_quality_−ε1/ε2_at_633_nm": 0.97, "colour_CIELAB": {"L*": 89, "a*": 0, "b*": 3, "C*": 3}, "sunlight_absorbed_by_an_opaque_piece_percent": 22, "daylight_through_a_10_nm_film_percent": 18, "width_of_hyperbolic_range_eV": 0.0, "absorption_of_a_small_sphere_in_water_um2_per_um3": {"400 to 700 nm": 12, "700 to 1350 nm": 2.1}, "mean_interband_ε2_from_800_to_2500_nm": 77}, "ground_state": {"method": "r²SCAN", "program": "dft", "energy_above_hull_meV_per_atom": 83, "magnetic_order": "none"}, "notes_on_the_results": {"notes": ["The free electrons' plasma energy is 4.76 eV (5.5 along b, 5.0 at 38° from c and 3.6 at 38° from a). The plasmon is given for light polarised in the direction in which the crystal conducts best. That polarisation's ε₁ first rises through zero at 7.76 eV, but with an ε₂ of 3.2 that is too damped to count as a plasmon. With such a loss a zero counts only if its width is under a fifth of its energy, and this one's width is more than that energy. That polarisation has no plasmon up to 24 eV.", "For light polarised in the direction in which the crystal conducts best, the ε₂ of the transitions between bands is already over 1 at 0.3 eV, the lowest energy that is looked at, so no onset is given.", "At 633 nm, depending on the polarisation, the reflectance runs from 73 to 78%, a contrast of 5 points.", "The absorption of a small sphere of it in water has no strong, clear peak between 0.5 and 5 eV, but rises to 112 μm² per μm³ by 5 eV. The sphere's plasmon needs ε₁ near −3.5 and a small ε₂.", "From 7.35 eV to 7.81 eV, ε₁ is negative for one polarisation and positive for another. But to count as hyperbolic it has to be larger in size than ε₂ in both, and no such range is 0.05 eV wide. Within that stretch it comes nearest at 7.60 eV, where ε is −0.19 + 3.1i at 33° from a and 0.19 + 3.3i at 33° from c."]}, "run_times": {"this_property": ["r²SCAN single point with independent-particle optics (11 atoms, 336 k-points, 168-point k-mesh for the optics, 204 bands, k·p interpolation between the k-points): 75 s on 16 vCPUs (Intel Xeon)."]}}